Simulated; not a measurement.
{"formula": "RbBr", "space_group": "Fm-3m", "property": "the gap in a hybrid whose share of exact exchange follows the crystal's screening", "method": {"name": "a dielectric-dependent hybrid, starting from the crystal as relaxed in r²SCAN+rVV10", "program": "dft", "run_in": "DD-r²SCANH with spin–orbit coupling", "in_general": "DD-r²SCANH is r²SCAN with a share 1/ε∞ of exact exchange at every range. Elements beyond Ni bring spin–orbit coupling, except beside some lanthanides. Zero-point motion, narrowing wide gaps by up to 1 eV, is omitted. Allowing for both, over 39 solids (Riemelmoser et al., 2026, Nat. Commun. 17, 8323) its mean error was 0.1 eV for gaps under 4.5 eV and 0.4 above. HSE06 rivals it only below 2 eV. The DFT code gives the permittivity and the levels, and our own scripts find the band edges among them.", "caveats": ["This hybrid has no fitted number, but its authors chose r²SCAN as its base by agreement with measured band gaps, and this crystal may have been among those compared."]}, "notes": ["That share is the inverse of the electronic permittivity, which by perturbation theory in r²SCAN is 2.45."], "structure": {"cell": {"a": 6.847}, "sites": [["Rb", "4a", 0, 0, 0], ["Br", "4b", 0.5, 0.5, 0.5]], "relaxed_in": "r²SCAN+rVV10", "starting_structure": "a measured one from the Crystallography Open Database"}, "values": {"band_gap_by_DD-r²SCANH_in_eV": 7.38, "excess_of_the_least_direct_gap_over_the_band_gap_by_DD-r²SCANH_in_eV": 0, "electronic_permittivity_by_r²SCAN": 2.45}, "notes_on_the_results": {"notes": ["The DFT code calculated the crystal as relaxed in r²SCAN+rVV10, with no atom moved, in the dielectric-dependent hybrid DD-r²SCANH, which here is r²SCAN with 40.9% exact exchange at every range.", "Band gap in DD-r²SCANH, with spin–orbit coupling: 7.38 eV, direct, at Γ. Without the coupling the band gap is 7.57 eV."]}, "run_times": {"this_calculation": ["r²SCAN DFPT permittivity and Born charges with their ground state (2 atoms, 5×5×5 k-mesh, 6×6×6 k-mesh for the field's response in a reduced basis): 17 s on 4 vCPUs (Intel Xeon).", "r²SCAN-based global hybrid single point (2 atoms, 4×4×4 k-mesh): 2 s on 16 vCPUs (Intel Xeon).", "r²SCAN+SOC single point with band energies (2 atoms, 4×4×4 k-mesh, with a search for the band edges over many further k-points): 5 s on 4 vCPUs (Intel Xeon).", "r²SCAN-based global hybrid+SOC single point (2 atoms, 4×4×4 k-mesh): 8 s on 16 vCPUs (Intel Xeon).", "Together these used 4.1 vCPU-minutes."]}}